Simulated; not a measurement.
{"formula": "Mn3Ru", "space_group": "Cmcm", "property": "Bader charges", "method": {"name": "r²SCAN, with Bader's analysis of the density", "program": "our DFT code", "known_error": "In our tests on over 100 crystals, our DFT code's and VASP's mean charges of an element differed by 0.01 e in the median, and by about 0.3 e at most, in perchlorates, where our DFT code's match a calculation with all the electrons."}, "notes": ["Sites are numbered by element in the order of the structure's list, and are given only where an element's atoms differ by 0.05 e or more.", "A Bader charge is not an oxidation state: in a salt it's usually smaller, and in an alloy it also counts how the atoms share the space.", "Our own script averages the atoms' charges, and gives any maximum of the density on a bond between two like atoms of a non-metal or metalloid to those atoms.", "Electrons between the atoms, as in an electride, count as an atom's unless the density has a maximum there.", "The remaining notes are on the crystal's structure and ground state.", "r²SCAN can give a metal moments that are too large, or that the real one lacks, and can choose the wrong order.", "r²SCAN's large moments on Mn made several metals' volumes over 5% too large in our tests."], "caution": "The crystal's structure or ground state is in some doubt; see the notes after the results.", "values": {"mean_charges_e": {"Mn": 0.35, "Ru": -1.04}, "charges_of_unlike_sites_e": {"Mn1": 0.24, "Mn2": 0.4}, "mean_basin_volumes_Å3": {"Mn": 12.3, "Ru": 18.7}}, "structure": {"cell": {"a": 5.679, "b": 8.98, "c": 4.354}, "sites": [["Mn", "4c", 0, 0.1618, 0.25], ["Mn", "8g", 0.2438, 0.8989, 0.25], ["Ru", "4c", 0, 0.6404, 0.25]], "relaxed_in": "r²SCAN", "starting_structure": "a calculated one, made by putting other elements into a structure from the Materials Project or the Crystallography Open Database and relaxing it with the learned potential PET-OMat"}, "ground_state": {"method": "r²SCAN", "program": "our DFT code", "energy_above_hull_meV_per_atom": 19, "magnetic_order": "ferrimagnetic"}, "notes_on_the_results": {"notes": ["The remaining notes are on the crystal's structure and ground state.", "The crystal's relaxation began in space group P6_3/mmc with 8 atoms in the primitive cell, and didn't keep that symmetry.", "The crystal lies 19 meV per atom above another structure of this formula, one from our own calculations in space group P4/mmm.", "A non-collinear magnetic order, of which none was calculated, is likely to be lower."]}, "run_times": {"this_property": ["Our DFT code, r²SCAN single point with Bader charges (8 atoms, 768 k-points, spin-polarised): 41 s on 16 vCPUs (AMD EPYC)."]}}